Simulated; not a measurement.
{"formula": "Ba2YCu4O8", "space_group": "Cmmm", "property": "formation and cohesive energy", "units": {"formation energy": "eV per atom", "cohesive energy": "eV per atom"}, "notes": ["The measured volume is a single paper's, mostly at room temperature, and other papers' can differ from it by 1 or 2%.", "These energies are for 0 K, without zero-point motion, and without spin–orbit coupling unless their method names it.", "The starting structure is a measured one from the Crystallography Open Database, with 15 atoms in the primitive cell.", "The ground states with a U are in r²SCAN+U (U = 3 eV on Cu).", "Each ground state has the lowest of a few collinear magnetic orders, which needn't be the real crystal's.", "A method without structure_from relaxed the crystal itself. Its time sums all of its runs on this crystal, with any search of magnetic orders. A method with structure_from starts from that ground state, whose runs its time leaves out, and so does one with relaxed_again_from, which then relaxes the crystal by its own method. Runs on elements and free atoms, which many crystals share, are mostly left out too. Machines differ, so like runs' times can differ severalfold. K-points are counted before symmetry."], "notes_on_several_methods": [{"methods": ["LAK", "r²SCAN", "r²SCAN+D3", "r²SCAN+D4", "r²SCAN+rVV10", "SCAN"], "note": "The ground state's runs didn't search the filling of the open d or f shell, so a state of lower energy, perhaps with a gap, may have been missed."}], "calculated": {"the local density approximation": [{"method": "LDA", "program": "our DFT code", "notes": ["Its PAW files were made for PBE, and in tests two programs' LDA formation energies typically differed by 0.01 eV per atom, and by 0.02 in oxides."], "values": {"formation energy": -1.979}, "volume_above_measured_percent": -6.0, "magnetic_order": "none", "vCPU_hours": 0.74, "longest_run": "Our DFT code, LDA single point (30 atoms, 60 k-points, spin-polarised, light settings): 34 s on 4 vCPUs (AMD EPYC)"}], "GGAs": [{"method": "BLYP", "program": "our DFT code", "values": {"formation energy": -1.78}, "volume_above_measured_percent": 7.4, "magnetic_order": "none", "vCPU_hours": 0.49, "longest_run": "Our DFT code, BLYP single point (30 atoms, 48 k-points, spin-polarised, light settings): 31 s on 4 vCPUs (AMD EPYC)"}, {"method": "PBE", "program": "our DFT code", "values": {"formation energy": -1.667}, "volume_above_measured_percent": 2.6, "magnetic_order": "none", "vCPU_hours": 0.74, "longest_run": "Our DFT code, PBE single point (30 atoms, 48 k-points, spin-polarised, light settings): 32 s on 4 vCPUs (AMD EPYC)"}, {"method": "PBEsol", "program": "our DFT code", "values": {"formation energy": -1.747}, "volume_above_measured_percent": -2.6, "magnetic_order": "none", "vCPU_hours": 0.67, "longest_run": "Our DFT code, PBEsol single point (30 atoms, 60 k-points, spin-polarised, light settings): 32 s on 4 vCPUs (AMD EPYC)"}, {"method": "revPBE", "program": "our DFT code", "values": {"formation energy": -1.531}, "volume_above_measured_percent": 5.7, "magnetic_order": "none", "vCPU_hours": 1.1, "longest_run": "Our DFT code, revPBE single point (30 atoms, 96 k-points, spin-polarised, light settings): 29 s on 16 vCPUs (Intel Xeon)"}, {"method": "RPBE", "program": "our DFT code", "values": {"formation energy": -1.52}, "volume_above_measured_percent": 6.9, "magnetic_order": "none", "vCPU_hours": 0.91, "longest_run": "Our DFT code, RPBE single point (30 atoms, 96 k-points, spin-polarised, light settings): 29 s on 16 vCPUs (Intel Xeon)"}], "GGAs with dispersion forces": [{"method": "BEEF-vdW", "program": "VASP 6.6.1", "values": {"formation energy": -1.7}, "volume_above_measured_percent": 4.8, "magnetic_order": "none"}, {"method": "optB86b-vdW", "program": "VASP 6.6.1", "values": {"formation energy": -1.855}, "volume_above_measured_percent": -0.4, "magnetic_order": "none"}, {"method": "PBE+D3", "program": "our DFT code", "values": {"formation energy": -1.702}, "volume_above_measured_percent": -0.3, "magnetic_order": "none", "vCPU_hours": 0.82, "longest_run": "Our DFT code, PBE+D3 single point (30 atoms, 60 k-points, spin-polarised, light settings): 36 s on 4 vCPUs (AMD EPYC)"}, {"method": "rev-vdW-DF2", "program": "VASP 6.6.1", "values": {"formation energy": -1.842}, "volume_above_measured_percent": -0.1, "magnetic_order": "none"}, {"method": "revPBE+D3", "program": "our DFT code", "values": {"formation energy": -1.588}, "volume_above_measured_percent": -0.1, "magnetic_order": "none", "vCPU_hours": 0.78, "longest_run": "Our DFT code, revPBE+D3 single point (30 atoms, 60 k-points, spin-polarised, light settings): 32 s on 4 vCPUs (AMD EPYC)"}, {"method": "rVV10", "program": "VASP 6.6.1", "values": {"formation energy": -1.87}, "volume_above_measured_percent": 3.3, "magnetic_order": "none"}, {"method": "vdW-DF-cx", "program": "VASP 6.6.1", "values": {"formation energy": -1.806}, "volume_above_measured_percent": -1.7, "magnetic_order": "none"}, {"method": "vdW-DF2", "program": "VASP 6.6.1", "values": {"formation energy": -1.972}, "volume_above_measured_percent": 9.5, "magnetic_order": "none"}, {"method": "vdW-DF3-opt2", "program": "VASP 6.6.1", "values": {"formation energy": -1.874}, "volume_above_measured_percent": -0.6, "magnetic_order": "none"}], "meta-GGAs": [{"method": "LAK", "program": "VASP 6.6.1", "values": {"formation energy": -1.954}, "volume_above_measured_percent": 3.7, "magnetic_order": "antiferromagnetic", "notes_on_the_results": {"notes": ["Its formation energy is from bcc Ba (space group Im-3m), hcp Y (space group P6_3/mmc, ferromagnetic in LAK, unlike the real metal), fcc Cu (space group Fm-3m) and O₂ molecules."]}}, {"method": "revTPSS", "program": "VASP 6.6.1", "notes": ["In our tests this functional took one or more elements, which it isn't run on, to energies that seem too low by over 0.1 eV per atom. A compound could do the same."], "values": {"formation energy": -1.689}, "volume_above_measured_percent": -1.7, "magnetic_order": "none"}, {"method": "r²SCAN", "program": "our DFT code", "values": {"formation energy": -1.898, "cohesive energy": 5.0}, "volume_above_measured_percent": -0.5, "magnetic_order": "antiferromagnetic", "vCPU_hours": 3.4, "longest_run": "Our DFT code, r²SCAN single point (30 atoms, 60 k-points, spin-polarised, light settings): 2.4 min on 16 vCPUs (Intel Xeon)", "notes_on_the_results": {"notes": ["Its formation energy is from bcc Ba (space group Im-3m), hcp Y (space group P6_3/mmc, ferromagnetic in r²SCAN, unlike the real metal; the moments lower it by about 40 meV per atom), fcc Cu (space group Fm-3m) and O₂ molecules."]}}, {"method": "r²SCAN", "program": "VASP 6.6.1", "values": {"formation energy": -1.901, "cohesive energy": 4.98}, "volume_above_measured_percent": -0.4, "magnetic_order": "antiferromagnetic", "notes_on_the_results": {"notes": ["Its formation energy is from bcc Ba (space group Im-3m), hcp Y (space group P6_3/mmc, ferromagnetic in r²SCAN, unlike the real metal; the moments lower it by about 40 meV per atom), fcc Cu (space group Fm-3m) and O₂ molecules."]}}, {"method": "r²SCAN+D3", "program": "our DFT code", "values": {"formation energy": -1.917}, "volume_above_measured_percent": -1.7, "magnetic_order": "antiferromagnetic", "vCPU_hours": 3.0, "longest_run": "Our DFT code, r²SCAN+D3 single point with band energies (30 atoms, 242 k-points, bands at 164 k-points, spin-polarised): 1.7 min on 16 vCPUs (AMD EPYC)", "notes_on_the_results": {"notes": ["Its formation energy is from bcc Ba (space group Im-3m), hcp Y (space group P6_3/mmc, ferromagnetic in r²SCAN+D3, unlike the real metal; the moments lower it by about 40 meV per atom), fcc Cu (space group Fm-3m) and O₂ molecules."]}}, {"method": "r²SCAN+D4", "program": "our DFT code", "values": {"formation energy": -1.923}, "volume_above_measured_percent": -1.3, "magnetic_order": "antiferromagnetic", "vCPU_hours": 3.4, "longest_run": "Our DFT code, r²SCAN+D4 single point with band energies (30 atoms, 242 k-points, bands at 164 k-points, spin-polarised): 2.6 min on 16 vCPUs (AMD EPYC)", "notes_on_the_results": {"notes": ["Its formation energy is from bcc Ba (space group Im-3m), hcp Y (space group P6_3/mmc, ferromagnetic in r²SCAN+D4, unlike the real metal; the moments lower it by about 40 meV per atom), fcc Cu (space group Fm-3m) and O₂ molecules."]}}, {"method": "r²SCAN+rVV10", "program": "our DFT code", "values": {"formation energy": -1.952, "cohesive energy": 5.16}, "volume_above_measured_percent": -1.8, "magnetic_order": "antiferromagnetic", "vCPU_hours": 3.3, "longest_run": "Our DFT code, r²SCAN+rVV10 single point with band energies (30 atoms, 242 k-points, bands at 164 k-points, spin-polarised): 2.4 min on 16 vCPUs (Intel Xeon)", "notes_on_the_results": {"notes": ["Its formation energy is from bcc Ba (space group Im-3m), hcp Y (space group P6_3/mmc, ferromagnetic in r²SCAN+rVV10, unlike the real metal; the moments lower it by about 40 meV per atom), fcc Cu (space group Fm-3m) and O₂ molecules."]}}, {"method": "SCAN", "program": "VASP 6.6.1", "values": {"formation energy": -1.929}, "volume_above_measured_percent": -1.0, "magnetic_order": "antiferromagnetic", "notes_on_the_results": {"notes": ["Its formation energy is from bcc Ba (space group Im-3m), hcp Y (space group P6_3/mmc, ferromagnetic in SCAN, unlike the real metal), fcc Cu (space group Fm-3m) and O₂ molecules."]}}], "functionals with a Hubbard U": [{"method": "r²SCAN+U", "program": "our DFT code", "is_fitted_to_such_measurements": true, "notes": ["The reference energies of O₂, F₂, Cl₂ and each metal with a U, and most values of U, were fitted to measured formation enthalpies, which may have included this crystal's."], "values": {"formation energy": -1.923}, "volume_above_measured_percent": 0.6, "magnetic_order": "ferrimagnetic, undecided", "vCPU_hours": 9.4, "longest_run": "Our DFT code, r²SCAN+U single point with band energies (30 atoms, 242 k-points, bands at 167 k-points, spin-polarised): 5.3 min on 16 vCPUs (Intel Xeon)", "notes_on_the_results": {"notes": ["Its formation energy is from bcc Ba (space group Im-3m), hcp Y (space group P6_3/mmc, ferromagnetic in r²SCAN, unlike the real metal; the moments lower it by about 40 meV per atom), Cu's fitted energy and O₂'s fitted energy."]}}], "hybrid functionals": [{"method": "B3LYP", "program": "our DFT code", "values": {"formation energy": -1.836}, "volume_above_measured_percent": 4.7, "magnetic_order": "ferrimagnetic", "vCPU_hours": 104, "longest_run": "Our DFT code, B3LYP relaxation (30 atoms, 30 k-points, spin-polarised, 8 steps): 65 min on 32 vCPUs (Intel Xeon)", "notes_on_the_results": {"notes": ["Its formation energy is from bcc Ba (space group Im-3m), hcp Y (space group P6_3/mmc, antiferromagnetic in the lowest state that our search found in B3LYP, unlike the real metal), fcc Cu (space group Fm-3m) and O₂ molecules."]}}, {"method": "HSE06", "program": "our DFT code", "values": {"formation energy": -1.722}, "volume_above_measured_percent": 1.1, "magnetic_order": "ferrimagnetic", "vCPU_hours": 130, "longest_run": "Our DFT code, HSE06 relaxation (30 atoms, 30 k-points, spin-polarised, 10 steps): 69 min on 32 vCPUs (AMD EPYC)", "notes_on_the_results": {"notes": ["Its formation energy is from bcc Ba (space group Im-3m), hcp Y (space group P6_3/mmc, ferromagnetic in the lowest state that our search found in HSE06, unlike the real metal; the moments lower it by about 50 meV per atom), fcc Cu (space group Fm-3m) and O₂ molecules."]}}, {"method": "HSE06+D3", "program": "our DFT code", "values": {"formation energy": -1.771}, "volume_above_measured_percent": -2.5, "magnetic_order": "ferrimagnetic", "vCPU_hours": 132, "longest_run": "Our DFT code, HSE06+D3 relaxation (30 atoms, 30 k-points, spin-polarised, 8 steps): 63 min on 32 vCPUs (AMD EPYC)", "notes_on_the_results": {"notes": ["Its formation energy is from bcc Ba (space group Im-3m), hcp Y (space group P6_3/mmc, antiferromagnetic in the lowest state that our search found in HSE06+D3, unlike the real metal), fcc Cu (space group Fm-3m) and O₂ molecules."]}}, {"method": "HSEsol", "program": "our DFT code", "values": {"formation energy": -1.795}, "volume_above_measured_percent": -2.4, "magnetic_order": "ferrimagnetic", "vCPU_hours": 210, "longest_run": "Our DFT code, HSEsol relaxation (30 atoms, 30 k-points, spin-polarised, 10 steps): 77 min on 32 vCPUs (Intel Xeon)", "notes_on_the_results": {"notes": ["Its formation energy is from bcc Ba (space group Im-3m), hcp Y (space group P6_3/mmc, ferromagnetic in the lowest state that our search found in HSEsol, unlike the real metal), fcc Cu (space group Fm-3m) and O₂ molecules."]}}, {"method": "PBE0", "program": "our DFT code", "values": {"formation energy": -1.722}, "volume_above_measured_percent": 0.7, "magnetic_order": "ferrimagnetic, undecided", "vCPU_hours": 128, "longest_run": "Our DFT code, PBE0 relaxation (30 atoms, 30 k-points, spin-polarised, 8 steps): 66 min on 32 vCPUs (Intel Xeon)", "notes_on_the_results": {"notes": ["Its formation energy is from bcc Ba (space group Im-3m), hcp Y (space group P6_3/mmc, ferromagnetic in the lowest state that our search found in PBE0, unlike the real metal), fcc Cu (space group Fm-3m) and O₂ molecules."]}}, {"method": "r²SCAN0", "program": "our DFT code", "values": {"formation energy": -1.936}, "volume_above_measured_percent": -0.5, "magnetic_order": "ferrimagnetic", "vCPU_hours": 96, "longest_run": "Our DFT code, r²SCAN0 single point (30 atoms, 30 k-points, spin-polarised): 40 min on 32 vCPUs (Intel Xeon)", "notes_on_the_results": {"notes": ["Its formation energy is from bcc Ba (space group Im-3m), hcp Y (space group P6_3/mmc, antiferromagnetic in the lowest state that our search found in r²SCAN0, unlike the real metal), fcc Cu (space group Fm-3m) and O₂ molecules."]}}, {"method": "r²SCANh", "program": "our DFT code", "values": {"formation energy": -1.894}, "volume_above_measured_percent": -0.5, "magnetic_order": "ferrimagnetic, undecided", "vCPU_hours": 105, "longest_run": "Our DFT code, r²SCANh relaxation (30 atoms, 30 k-points, spin-polarised, 7 steps): 81 min on 32 vCPUs (Intel Xeon)", "notes_on_the_results": {"notes": ["Its formation energy is from bcc Ba (space group Im-3m), hcp Y (space group P6_3/mmc, ferromagnetic in the lowest state that our search found in r²SCANh, unlike the real metal; the moments lower it by about 75 meV per atom), fcc Cu (space group Fm-3m) and O₂ molecules."]}}]}, "without_a_value": [{"methods": ["AM05 in VASP"], "why": "Our set-up doesn't run it."}, {"methods": ["optB88-vdW in VASP"], "why": "Our set-up doesn't run it."}, {"methods": ["MS2 in VASP"], "why": "It gave no result. The electrons settled in another state when the bands were calculated."}, {"methods": ["OFR2 in VASP"], "why": "Our set-up doesn't run it."}]}